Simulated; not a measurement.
{"fragment": "CHCHCCHCH2CHC", "formula": "C7H6", "face": "Pt(111)", "about": "Part of a network of reactions for the thermal atomic layer deposition of Pt on itself. The slab was cut from the crystal at rev-vdW-DF2's lattice (a = 3.954 Å), and is 6.8 Å thick, with its lowest 50% of atoms held. In rev-vdW-DF2's tests of this slab with Cl, CO and an adatom, a finer k-mesh than the energies' moved an energy of adsorption by up to 0.02 eV (1.5%), a wider cell (where the site was the same) by 0.03 eV (1.7%), and more held layers by 0.04 eV (2.7%), where the percentages are of those energies' mean size.", "method": "Plane-wave PAW DFT. rev-vdW-DF2 made the structures and vibrations, from starts that learned potentials proposed, and r²SCAN+rVV10, optB88-vdW and RPBE are single points on those structures. optB88-vdW is close kin to rev-vdW-DF2, so their agreement shows little, and RPBE has no dispersion, so it binds large fragments too weakly. A star marks what is adsorbed. Each fragment is alone in its cell on a clean face, where a film that grows is crowded and rough. Energies are electronic, with no zero-point energy unless they say so. The slab is Pt76, with its lowest 38 atoms held, in a cell of 1.29 nm² by 25 Å, with a dipole correction. Its k-mesh is 2×2 shifted for structures and 3×3 shifted for energies, which are extrapolated from a Gaussian smearing of 0.2 eV. Each energy had a search for lower electronic states. rev-vdW-DF2's also tested for a magnet, and the other methods have spin only where it found one. Free molecules and solids were relaxed in rev-vdW-DF2 too, in cells and meshes of their own, and each method has one cutoff for them and the slab. Atoms count as bonded within 1.22 times the sum of their covalent radii plus 0.1 Å, and hollows of different stacking aren't told apart. Wavenumbers are with the slab held still, so by the reduced mass the stretch of a bond to one of its atoms is too low, by up to about half where that atom is much the lighter.", "search": "The learned potential PET-MAD relaxed 112 starts, which were made by docking it at random sites. It then tried 96 changes to the lowest. Another learned potential relaxed 144 more starts. DFT relaxed 4 of the proposed structures.", "known_errors": ["Against 9 binding energies of H, O and small molecules on Ru, Rh and Ir, derived from measurements, the mean absolute error was 0.33 eV (29% of the mean size) in rev-vdW-DF2, 0.49 (43%) in r²SCAN+rVV10, 0.33 (29%) in optB88-vdW and 0.29 (25%) in RPBE. In rev-vdW-DF2, all of them were too strong. RPBE's error is mostly that of NH₃ and two alkanes, which it binds too weakly or not at all. In rev-vdW-DF2, 7 differences between them of over 0.2 eV (0.61 on average) were 25% off, and 100% had the right sign. So rev-vdW-DF2 missed our pass mark (0.2 eV and 25%, with differences under 50% off and 85% right in sign). Trends between faces are barely tested. No measured case had a halogen, a precursor or a large ligand, or was on Mo or a compound.", "A random 75 early fragments were searched again, about three times as hard and from another seed. In rev-vdW-DF2 that found a state over 0.1 eV lower (3% of a mean formation energy) in 6 of them, by at most 0.8 eV. The larger ones among them had had about 50 to 65 starts on PET-MAD, where later ones have 112."], "first_starts_that_became_something_else_on_PET-MAD": {"cyclo[C(CHCH)CCHCH2CH]*": 5, "cyclo[CCHCH2CHCCHCH]*": 3, "CHCCCHCH2CHC* + H*": 2, "cyclo[C(CHCH2CHC)CHCH]*": 2, "others": 4}, "formation_energy_eV": {"reaction": "7 CH4(g) → CHCHCCHCH2CHC* + 11 H2(g)", "rev-vdW-DF2": 6.26, "r²SCAN+rVV10": 6.62, "optB88-vdW": 6.53, "RPBE": 9.04, "range": "2.78 eV, 39% of their mean size (0.36 eV without RPBE)", "signs": "agree"}, "in_rev-vdW-DF2": {"bonded": "C to 3 Pt; C to 1 Pt (×3); C to 2 Pt (×2)", "bonds_to_the_slab_Å": {"C1–Pt(s)": [1.96, 2.0, 2.13], "C2–Pt(s)": [2.2], "C7–Pt(s)": [2.12], "C9–Pt(s)": [2.03, 2.19], "C10–Pt(s)": [2.19], "C12–Pt(s)": [2.02, 2.13]}, "own_bonds_Å": {"C1–C2": 1.41, "C2–C4": 1.51, "C4–C7": 1.53, "C7–C9": 1.48, "C9–C10": 1.44, "C10–C12": 1.47}, "bader_charge_e": -0.27, "bader_charges_e": {"C1": -0.24, "C2": -0.03, "C4": 0.06, "C7": -0.03, "C9": -0.14, "C10": -0.05, "C12": -0.13}, "work_function_eV": {"clean": 5.95, "with_it": 4.87}, "d_band_centre_of_the_bonded_atoms_when_clean_eV": -2.18, "largest_move_of_a_slab_atom_Å": 0.25, "wavenumbers_cm-1": "186 215 283 310 337 369 413 433 436 459 514 559 575 618 729 736 832 852 870 883 965 992 998 1101 1143 1151 1178 1183 1255 1312 1345 1369 1403 2853 2949 2971 2973 2991 3032", "poses_and_their_eV_above_it_on_the_structures_mesh": [["C to 3 Pt; C to 1 Pt (×3); C to 2 Pt (×2)", 0.0], ["C to 3 Pt; C to 1 Pt (×3); C to 2 Pt", 0.35], ["C to 3 Pt; C to 1 Pt (×3); C to 2 Pt (×2)", 0.36], ["C to 3 Pt; C to 1 Pt (×3); C to 2 Pt (×2)", 0.45]], "structure_Å": "C1 0.00 0.00 1.14; C2 -0.49 0.90 2.11; H3 -1.39 0.60 2.67; C4 0.39 1.91 2.80; H5 0.71 1.47 3.77; H6 -0.21 2.80 3.05; C7 1.64 2.37 2.05; H8 2.15 3.17 2.61; C9 2.58 1.33 1.58; C10 3.95 1.23 1.99; H11 4.28 1.90 2.80; C12 4.87 0.15 1.61; H13 5.46 -0.31 2.42; Pt(s) 1.74 0.14 0.16; Pt(s) -0.72 -1.51 0.11; Pt(s) -1.11 1.47 0.07; Pt(s) 1.22 3.10 0.11; Pt(s) 3.86 2.10 -0.02; Pt(s) 4.23 -1.04 0.10; Pt(s) 6.31 0.78 0.18"}, "run_times": ["a search for a fragment's poses with the learned potential PET-MAD (89 atoms): 652 s on 16 vCPUs (Intel Xeon).", "relaxations with a learned potential, and not DFT (89 atoms): 8 s on one shared H100.", "rev-vdW-DF2 relaxation of a slab, 5 runs (76 to 89 atoms): 85 to 379 s each on 16 vCPUs (AMD EPYC, Intel Xeon).", "rev-vdW-DF2 single point on a slab, with a search for lower electronic states, 3 runs (76 to 89 atoms): 26 to 482 s each on 16 vCPUs (AMD EPYC).", "r²SCAN+rVV10 single point on a slab, with a search for lower electronic states, 2 runs (76 to 89 atoms): 201 to 537 s each on 16 vCPUs (AMD EPYC, Intel Xeon).", "optB88-vdW single point on a slab, with a search for lower electronic states, 2 runs (76 to 89 atoms): 96 to 106 s each on 16 vCPUs (AMD EPYC).", "RPBE single point on a slab, with a search for lower electronic states, 2 runs (76 to 89 atoms): 88 to 251 s each on 16 vCPUs (Intel Xeon).", "rev-vdW-DF2 force constants of an adsorbate by finite differences in the DFT code, 3 runs (89 atoms): 487 to 1,270 s each on 16 vCPUs (AMD EPYC, Intel Xeon)."]}